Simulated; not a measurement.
{"formula": "Ca3Ta4O12F2", "space_group": "R-3m", "property": "band gap", "method": {"name": "HSE06, without phonons or spin–orbit coupling, but for the values that name the coupling", "program": "dft"}, "notes": ["HSE06's band edges were sought on its k-mesh, at points where the ground state's bands lie at or near their edges, and where its own levels pointed to a narrower gap. So a place that symmetry doesn't fix is usually taken from those bands, and is only rough.", "The change that spin–orbit coupling makes to the gap is from HSE06 made self-consistent with it.", "Coordinates of k are in the reciprocal axes of the conventional cell."], "caution": "The crystal's structure or ground state is in some doubt; see the notes after the results.", "structure": {"cell": {"a": 7.422, "c": 17.81}, "sites": [["Ca", "9d", 0.5, 0, 0.5], ["Ta", "3b", 0, 0, 0.5], ["Ta", "9e", 0.5, 0, 0], ["O", "18h", 0.1236, 0.8764, 0.6913], ["O", "18h", 0.1302, 0.8698, 0.4415], ["F", "6c", 0, 0, 0.138]], "relaxed_in": "r²SCAN", "starting_structure": "a calculated one from the Materials Project"}, "values": {"band_gap_eV": 5.09, "gap_type": "indirect", "valence_top_at": "near k = (0.33, 0.33, 0)", "conduction_bottom_at": "Γ", "least_direct_gap_eV": 5.37, "least_direct_gap_at": "zone-boundary point k = (0.5, 0, 0.5)", "band_gap_with_spin_orbit_eV": 5.01, "least_direct_gap_with_spin_orbit_eV": 5.24}, "ground_state": {"method": "r²SCAN", "program": "dft", "energy_above_hull_meV_per_atom": 21, "band_gap_eV": 4.01, "band_gap_with_spin_orbit_eV": 3.92, "magnetic_order": "none"}, "notes_on_the_results": {"notes": ["The remaining notes are on the crystal's structure and ground state.", "Another structure of this formula, one from the Materials Project in space group P4_332, lies 18 meV per atom below the crystal."], "on_the_method": {"known_error": "In our tests on 35 oxides of early transition metals to which it gave over 4 eV, HSE06's gap was always wider than the measured one, mostly an edge of absorption, by 1.0 eV on average."}}, "run_times": {"this_property": ["HSE06 single point with band energies, 2 runs (21 atoms): 19 s (16 k-points, bands at 2 k-points) and 26 s (3×3×3 k-mesh, bands at 5 k-points) on 16 vCPUs (AMD EPYC).", "HSE06+SOC single point with band energies (21 atoms, 16 k-points, bands at 2 k-points): 76 s on 32 vCPUs (AMD EPYC).", "Together these used 53 vCPU-minutes."]}}